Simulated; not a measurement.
{"formula": "SiC", "space_group": "P6_3mc", "property": "point defect", "of": {"defect": "Be on Si's site", "site": ["Si", "2b", "1/3", "2/3", 0.2501]}, "method": {"name": "r²SCAN supercell at one k-point, searched from several starting structures in PBEsol, corrected for its size, and set against HSE06's band edges, with the energies of the states that are stable or nearly so from a larger supercell of 184 atoms", "program": "VASP 6.6.1, with our DFT code for the band edges and the permittivity, and pydefect 0.10.1 for the correction", "known_error": "This sort of defect wasn't checked systematically, but donors' levels deeper than 0.1 eV were 0.4 eV from measured ones on average, and anion vacancies' 0.6 eV, and localised holes were up to 0.8 eV too deep; formation energies were 0.5 eV off for Schottky and Frenkel pairs, nearly all in halides, and a like calculation of neutral oxygen vacancies was 0.8 eV off; those tests had no larger supercell."}, "notes": ["The remaining notes are on the crystal's structure and ground state.", "A crystal with this formula and space group has been made, but this one began from another, predicted structure, and needn't have the same arrangement of atoms.", "The gap in r²SCAN is typically 20 to 30% too narrow, by our tests."], "caution": "Some of these results are doubtful; see the notes after them.", "structure": {"cell": {"a": 3.078, "c": 10.076}, "sites": [["Si", "2a", 0, 0, 0], ["Si", "2b", "1/3", "2/3", 0.2501], ["C", "2a", 0, 0, 0.1874], ["C", "2b", "1/3", "2/3", 0.4381]], "relaxed_in": "r²SCAN", "starting_structure": "a calculated one from the Alexandria database"}, "values": {"host_band_gap_eV": 3.14, "stable_charges": [0, -1, -2], "further_charges_may_be_stable": true, "transition_levels": [{"charges": "0/-1", "above_valence_band_eV": null, "below_conduction_band_eV": null}, {"charges": "-1/-2", "above_valence_band_eV": 1.25, "below_conduction_band_eV": 1.9, "kind": "hole localised at the defect"}], "formation_energy_with_fermi_level_at_valence_band_top_eV": {"0": null, "-1": 4.52, "-2": 5.77}, "formation_energy_with_fermi_level_in_mid_gap_eV": 2.63, "growth_for_these_energies": {"favours_the_defect": "most", "chemical_potentials_from_elements_at_0_K_eV": {"Be": -0.43, "Si": -0.6}, "in_equilibrium_with": ["elemental C", "solid Be₂C from the Materials Project"]}, "unpaired_electrons": {"-1": 1, "-2": 0}}, "measured": ["Measured on SiC (phase not stated): defect level above the valence band 0.42 eV (for Be, Hall mobility, acceptor, one of two levels of double acceptor, simplified analysis, Hall measurements).", "Measured on SiC (phase not stated): defect level above the valence band 0.62 eV (for Be, acceptor, second of two levels, thermal activation energy at low concentration).", "Measured on SiC (phase not stated): defect level above the valence band 0.6 eV (for Be, Hall mobility, acceptor, one of two levels of double acceptor, simplified analysis, Hall measurements)."], "ground_state": {"method": "r²SCAN", "program": "our DFT code", "energy_above_hull_meV_per_atom": 0, "magnetic_order": "none"}, "notes_on_the_results": {"notes": ["Charges from +2 to −2 were calculated, in a supercell of 96 atoms whose images lie 10.1 Å apart. There, at one mean-value k-point, away from Γ, VASP relaxed 40 defect structures with PBEsol, and then, with r²SCAN, the best at each charge that the defect held. A relaxation stops, often at its first step in the second functional, once it is predicted to gain under 4 meV more in the first or 8 meV in the second, and that gain is counted. One that runs out of steps may have up to 50 meV left. The size correction (after Kumagai and Oba) uses a static permittivity of 9.8 to 10.4 by axis. Each of two sites of Si had its own search through the charges. The numbers here are for the site Si2, on which the defect costs least in PBEsol at a charge of −2.", "Aligned by the mean electrostatic potential, HSE06's valence-band top lies 0.49 eV below r²SCAN's, and its conduction-band bottom 0.04 eV above r²SCAN's, whose gap is 2.61 eV with the supercell's settings. Unless it is said below, a deep level stays put while those edges move, so its depth changes by that edge's shift.", "With r²SCAN, VASP also relaxed the states that are stable or nearly so in a larger supercell, of 184 atoms whose images lie 13.0 Å apart, and corrected them likewise. That changed their energies by +0.03 eV at −1 with the hole trapped, +0.03 eV at −1 with the hole trapped in another way and −0.03 eV at −2. The results include those changes, while the structures, the relaxation that follows a capture and any other state's energy are the first cell's. Counting from the valence-band top, the first cell alone gave (0/−1) not settled; (−1/−2) at 1.30 eV.", "The level (0/−1) isn't given: a further hole may well be held like the one before it, but this method can't show how deeply. At the level (−1/−2) the hole is localised on a single C (one with 1 Be and 3 Si neighbours). Its energy is taken from the orbital that it empties, in the distorted cell with that orbital filled, since r²SCAN would spread it out, and moves with the valence-band top from r²SCAN to HSE06. It isn't known whether the defect can turn positive.", "At a charge of −2, it has 4 C at 1.89 Å, where Si had 4 C at 1.89 Å. At a charge of −1 the defect has the localised hole. 42% of its orbital is on one C, with 7% on one Be nearby. The C's 3 bonds to Si, of 1.84 Å, lengthen by 0.02 Å, and its bond to Be, of 1.89 Å, lengthens by 0.31 Å.", "The following capture's numbers are only for information, and aren't settled, since the carrier is loosely trapped, and in GaN such a one's emission came out 0.8 eV too low. At a charge of −1 the defect can capture an electron from the conduction-band bottom, which frees 1.90 eV. The atoms then move, by 0.9 amu^½ Å in mass-weighted distance, and give 0.54 eV to phonons, so the emission peaks at 1.36 eV. Of that relaxation, 0.10 eV is the correction for the cell's size, mostly for the ions' polarisation beyond it. The motion and its forces are only those within the cell. By the forces that set off that motion, the phonons' mean energy is 73 meV, and so the Huang–Rhys factor is 7.4. That makes the band 0.47 eV wide at half its height in the cold, and 0.50 eV at 300 K. The two states' parabolas cross 0.86 eV up, which is the classical barrier to capture without light. Any error in HSE06's gap passes into these energies.", "The levels on the other site are only for information, and are from r²SCAN's energies in the first supercell, counted from HSE06's valence-band top. On Si1 it costs 0.07 eV more in mid-gap, and has (0/−1) not settled; (−1/−2) at 1.33 eV. So a lower state on another site may have been missed.", "These further numbers aren't settled. A state at a charge of 0 isn't counted, since this method can't put a further, loosely held hole on the same footing as the trapped first one. If it is counted, then by r²SCAN's own states, at +2, +1, 0, −1 and −2, without the trapped one, (0/−1) lies 0.25 eV above the valence-band top. A carrier in a wide orbital is counted from its band edge there, and moves with it from r²SCAN to HSE06. The energy of so spread a hole depends on the cell. At its one k-point, the perfect crystal's highest filled level lies 0.13 eV below the valence-band top.", "These numbers aren't settled, and are only for information. With the Fermi level at the valence-band top, the formation energy came out at 4.37 eV or less at a charge of 0. A bound isn't a run's energy, but that of the next charge with a weakly bound carrier added.", "With the Fermi level less than 0.26 eV below the conduction-band bottom its energy is below zero, so it would form until it had pushed the Fermi level back.", "In GaN, two holes that spread as far over their neighbours as this one still came out about 0.2 eV too deep in the larger supercell. Only the nearest neighbours are listed, so longer bonds may be left out. An element's sites are numbered in the order in which the structure lists them. HSE06 often makes so wide a gap too narrow, by a few tenths of an eV or, in the widest, by over 2 eV, so levels may lie further from one edge or both than is given, and one just inside the true gap may be missed. The edges' error also passes into the formation energies of charged states, and of those with a shallow or localised carrier.", "The functionals r²SCAN, HSE06 and DD-RSH-CAM agree that this defect can turn negative (an acceptor level), and that it is stable at a charge of 0, −1 and −2. A level counts here however deep it is, and needn't dope the crystal. Further charges may be stable in r²SCAN. The one level that can be compared is (−1/−2): r²SCAN, HSE06 and DD-RSH-CAM put it 40%, 37% and 40% of the way up their gaps, and differ by 3% of the gap. Levels that aren't settled in r²SCAN or HSE06 are left out of this comparison, and the functionals may differ more on those. These results aren't independent: each hybrid starts from r²SCAN's structures and spins and tries no other charge, and r²SCAN takes HSE06's band edges.", "Across a series of dopants on Si's site in this crystal, r²SCAN, HSE06 and DD-RSH-CAM agree on the trend of the levels that all three give as values. Among 8 dopants, 39 pairs of those levels have the same charges and lie at least 5% of the gap apart in some functional, and all three put 39 of these pairs in the same order. That leaves out any level that one of them doesn't settle, on which they may agree less. On whether a dopant can turn positive, negative, both or neither anywhere in the gap, they agree for 6 of the 8 whose stable charges all three give."]}, "run_times": {"this_property": ["Our DFT code, r²SCAN single point (8 atoms, 192 k-points): 10 s on 4 vCPUs (Intel Xeon).", "Our DFT code, HSE06 single point with band energies (8 atoms, 192 k-points, bands at 2 k-points): 10 s on 16 vCPUs (Intel Xeon).", "Our DFT code, r²SCAN single point with band energies (8 atoms, 300 k-points, bands at 4 k-points): 7 s on 4 vCPUs (Intel Xeon).", "Our DFT code, r²SCAN DFPT Γ-point phonons, permittivity and Born charges with their ground state (8 atoms, 192 k-points, further k-points of its own for the field's response): 13 s on 16 vCPUs (Intel Xeon).", "pydefect, finite-size charge corrections, 51 runs: 2 to 7 s each on 4 vCPUs, summing to 2.4 min.", "Its runs, timed or not, include those on the perfect crystal, and any on an element, but not those behind its hull of competing phases."]}}